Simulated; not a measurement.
{"formula": "LiSrAl3N4", "space_group": "P-1", "property": "an insulator's optical gap, which is its quasiparticle gap less the exciton's binding", "method": {"name": "G₀W₀ with the Bethe–Salpeter equation, starting from the crystal as relaxed in r²SCAN", "program": "dft", "as_run": ["Optical gap by G₀W₀ and the Bethe–Salpeter equation, in the DFT code, from r²SCAN's states on its structure from r²SCAN. Spin–orbit coupling, phonons and the ions' screening are left out."], "by_quantity": ["optical gap: G₀W₀ and the Bethe–Salpeter equation, for the lowest exciton, which may be dark or indirect; estimated for the indirect exciton, with the direct one at 4.76 eV"], "in_general": "The lowest singlet exciton's binding energy is taken off G₀W₀'s gap from r²SCAN, which copper can make 1 eV too low. Spin–orbit coupling, phonons and the ions' screening are left out. The result missed 45 measured optical gaps above 3 eV by 0.4 eV on average, against HSE06's 0.8. It was 0.3 eV too high in d⁰ and f⁰ oxides under 5 eV, probably partly because our basis is incomplete, and averaged 0.3 too low above 5 eV. The DFT code calculates the quasiparticle levels and solves the equation. Our own scripts extrapolate both in k-points and basis, subtract the binding from the gap, and use the Wannier–Mott formula for an exciton that is too wide.", "caveats": ["No parameter was fitted to measurement, but r²SCAN is G₀W₀'s usual start here because it came nearest to measured gaps in tests, which may have included this crystal."]}, "notes": ["Optical gap by G₀W₀ and the Bethe–Salpeter equation, in the DFT code, from r²SCAN's states on its structure from r²SCAN. Spin–orbit coupling, phonons and the ions' screening are left out."], "caution": "Some of these results are doubtful; see the notes after them.", "values": {"optical_gap_by_G₀W₀_and_the_Bethe–Salpeter_equation_in_eV": "4.43 (estimated for the indirect exciton, with the direct one at 4.76 eV)", "energy_of_the_lowest_direct_exciton_by_G₀W₀_and_the_Bethe–Salpeter_equation_in_eV": 4.76, "excess_of_the_least_direct_gap_over_the_band_gap_by_G₀W₀_before_the_exciton_in_eV": 0.33, "binding_energy_of_the_exciton_that_the_optical_gap_counts_in_eV": 0.35, "band_gap_by_G₀W₀_before_the_exciton_in_eV": 4.78, "is_found_to_have_a_dark_or_weak_lowest_exciton_with_no_bright_line_within_0.4_eV_(counted_as_no_if_its_brightness_isn't_calculated)": false}, "structure": {"cell": {"a": 5.838, "b": 7.473, "c": 9.917, "alpha": 83.63, "beta": 76.83, "gamma": 79.59}, "sites": [["Li", "2i", 0.0313, 0.1738, 0.3881], ["Li", "2i", 0.2897, 0.3203, 0.8552], ["Sr", "2i", 0.4762, 0.1159, 0.1283], ["Sr", "2i", 0.4957, 0.366, 0.3727], ["Al", "2i", 0.031, 0.939, 0.1244], ["Al", "2i", 0.0524, 0.4543, 0.6232], ["Al", "2i", 0.0635, 0.7035, 0.8669], ["Al", "2i", 0.3216, 0.057, 0.6003], ["Al", "2i", 0.325, 0.5597, 0.1019], ["Al", "2i", 0.3318, 0.7915, 0.3525], ["N", "2i", 0.1144, 0.4171, 0.2202], ["N", "2i", 0.1263, 0.145, 0.9957], ["N", "2i", 0.1507, 0.6324, 0.4716], ["N", "2i", 0.1589, 0.9093, 0.7387], ["N", "2i", 0.3018, 0.7908, 0.1674], ["N", "2i", 0.331, 0.2952, 0.6438], ["N", "2i", 0.3373, 0.0228, 0.4117], ["N", "2i", 0.3488, 0.5686, 0.9075]], "relaxed_in": "r²SCAN", "starting_structure": "a calculated one from the Materials Project"}, "notes_on_the_results": {"notes": ["Band gap by G₀W₀: 4.78 eV, indirect, from a point near k = (0.13, 0.33, 0.5) to the zone-boundary point k = (0.5, 0.5, 0.5). The least direct gap is 5.11 eV, at a point near k = (0.24, 0.41, 0.56). Here k is in the reciprocal axes of the conventional cell.", "On r²SCAN's bands, all moved by one shift, the equation binds the lowest singlet exciton by 0.37 eV below the least direct gap, with an electronic permittivity of 4.17 in the random-phase approximation, after numerical corrections to the 0.37 and 0.35 eV that meshes of 24 and 40 k-points give. On G₀W₀'s own levels, by a run on a coarse mesh, that becomes 0.35 eV.", "Whether the lowest singlet is bright is not settled, since a finer mesh or more bands may change the order of the lowest levels.", "Optical gap: 4.43 eV, with a numerical error of about 0.09 eV. That is an estimate of the indirect exciton's energy. Only the direct exciton is calculated, which lies at 4.76 eV, and the indirect one is taken to be bound as strongly. A compact exciton gains less from an indirect gap, so the real edge may lie somewhat higher. Light makes an indirect exciton only with a phonon, so absorption begins weakly."], "on_the_method": {"caveats": ["Optical gap: 4.43 eV, with a numerical error of about 0.09 eV. That is an estimate of the indirect exciton's energy."], "uncertainty_of_the_calculation": {"optical gap": "0.09 eV"}}}, "run_times": {"this_calculation": ["G₀W₀@r²SCAN quasiparticle energies with their ground state, 2 runs (36 atoms): 26 s (8 k-points, 1,022 bands, 100 eV screening cutoff) and 50 s (2 k-points, 2,121 bands, 165 eV screening cutoff) on 16 vCPUs (Intel Xeon).", "G₀W₀@r²SCAN quasiparticle energies with their ground state, 2 runs (36 atoms): 49 s (16 k-points, 1,022 bands, 100 eV screening cutoff) and 2.0 min (2 k-points, 4,066 bands, 260 eV screening cutoff) on 60 vCPUs (AMD EPYC).", "G₀W₀@r²SCAN quasiparticle energies with their ground state, 2 runs (36 atoms, 2 k-points): 34 s (1,022 bands, 100 eV screening cutoff) and 67 s (1,142 bands, 105 eV screening cutoff) on 4 vCPUs (Intel Xeon).", "r²SCAN single point with band energies, 4 runs (36 atoms): from 30 s (30 k-points, bands at 8 k-points) to 47 s (100 k-points, bands at 18 k-points) on 16 vCPUs (Intel Xeon), summing to 2.6 min.", "r²SCAN DFPT permittivity and Born charges with their ground state (36 atoms, 32 k-points, 240-point k-mesh for the field's response in a reduced basis): 3.9 min on 16 vCPUs (AMD EPYC).", "BSE@r²SCAN singlet and triplet excitons with their ground state and RPA screening, 5 runs (36 atoms): from 68 s (18 k-points, 21 valence and 7 conduction bands, 332 empty bands in the screening, 50 eV screening cutoff) to 11 min (40 k-points, 21 valence and 7 conduction bands, 332 empty bands in the screening, 50 eV screening cutoff) on 16 vCPUs, summing to 26 min.", "BSE@G₀W₀@r²SCAN singlet exciton with its quasiparticle energies and ground state (36 atoms, 24 k-points, 21 valence and 7 conduction bands, 938 empty bands in the screening, 100 eV screening cutoff): 23 min on 16 vCPUs (AMD EPYC).", "Together these used 18 vCPU-hours."]}}